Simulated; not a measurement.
{"formula": "Sr2NiZnGa2", "space_group": "Ibam", "property": "Bader charges", "method": {"name": "r²SCAN, with Bader's analysis of the density", "program": "our DFT code", "known_error": "In our tests on over 100 crystals, our DFT code's and VASP's mean charges of an element differed by 0.01 e in the median, and by about 0.3 e at most, in perchlorates, where our DFT code's match a calculation with all the electrons."}, "notes": ["A Bader charge is not an oxidation state: in a salt it's usually smaller, and in an alloy it also counts how the atoms share the space.", "Our own script averages the atoms' charges, and gives any maximum of the density on a bond between two like atoms of a non-metal or metalloid to those atoms.", "Electrons between the atoms, as in an electride, count as an atom's unless the density has a maximum there."], "structure": {"cell": {"a": 6.189, "b": 14.712, "c": 6.191}, "sites": [["Sr", "8j", 0.2427, 0.3403, 0], ["Ni", "4a", 0, 0, 0.25], ["Zn", "4b", 0.5, 0, 0.25], ["Ga", "8j", 0.2264, 0.0862, 0]], "relaxed_in": "r²SCAN", "starting_structure": "a calculated one from the Alexandria database"}, "values": {"mean_charges_e": {"Sr": 1.26, "Ni": -0.53, "Zn": -0.31, "Ga": -0.84}, "mean_basin_volumes_Å3": {"Sr": 22.5, "Ni": 17.2, "Zn": 18.7, "Ga": 30.0}}, "ground_state": {"method": "r²SCAN", "program": "our DFT code", "energy_above_hull_meV_per_atom": 63, "magnetic_order": "none"}, "run_times": {"this_property": ["Our DFT code, r²SCAN single point with Bader charges (12 atoms, 320 k-points): 61 s on 16 vCPUs (AMD EPYC)."]}}